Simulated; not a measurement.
{"material": "amorphous Hf₅₉Al₃₄Ti₇ oxide", "nominal_atomic_percent": {"Al": 12.01, "Hf": 20.85, "O": 64.66, "Ti": 2.47}, "how_its_cells_were_made": "The learned potential PET-MAD-S 1.6 cooled 6 melts of about 100 atoms (starting temperature 4100 to 4400 K) at 90 to 98 K/ps, with its pressure corrected to DFT's, to 45% of their starting temperature, and then to 300 K in a few ps. VASP, in r²SCAN+rVV10 without spin, then relaxed each glass's atoms and volume at 0 K. Springs kept the hot anions from pairing. So fast a quench leaves more disorder than a real glass has, and the composition may really crystallise or unmix.", "cell": "Number 3 of 6. One cell's values scatter about the glass's.", "atoms_in_the_cell": {"Al": 12, "Hf": 21, "O": 64, "Ti": 2}, "structure": {"method": "A learned potential's quench, last relaxed in r²SCAN+rVV10 by our DFT code.", "cubic_cell_side_angstrom": 10.436, "positions_angstrom": {"Al": [[3.7, 2.02, 3.98], [4.79, 7.5, 4.58], [5.91, 0.29, 3.99], [6.23, 0.55, 8.26], [2.59, 7.88, 6.66], [2.94, 10.01, 5.15], [1.84, 6.41, 3.34], [7.75, 8.74, 4.79], [9.23, 5.36, 9.23], [6.6, 8.06, 8.0], [2.02, 3.32, 2.4], [0.61, 8.66, 4.58]], "Hf": [[3.9, 6.32, 1.41], [9.4, 4.46, 4.08], [1.44, 9.45, 1.71], [1.34, 7.13, 9.92], [6.88, 4.86, 0.92], [9.22, 9.83, 10.03], [7.49, 2.05, 5.73], [1.63, 0.02, 7.95], [9.38, 6.93, 1.9], [0.96, 5.43, 6.62], [8.96, 2.59, 8.53], [0.99, 2.4, 5.66], [4.06, 2.03, 0.46], [3.97, 9.27, 9.89], [4.17, 5.48, 8.63], [7.08, 5.44, 6.65], [4.03, 2.7, 7.15], [1.62, 3.29, 9.2], [9.34, 8.07, 7.27], [5.49, 4.24, 4.09], [6.61, 8.51, 1.92]], "O": [[9.33, 5.72, 5.76], [5.63, 6.02, 5.13], [0.09, 8.42, 2.9], [10.24, 9.67, 8.27], [3.86, 8.53, 5.63], [1.45, 7.05, 5.08], [8.44, 1.36, 10.13], [6.04, 0.2, 2.24], [3.61, 7.02, 3.39], [10.3, 2.94, 10.13], [2.56, 1.07, 6.25], [10.16, 5.96, 0.12], [2.14, 5.22, 9.55], [1.85, 9.24, 10.05], [6.08, 2.15, 4.21], [8.07, 7.88, 3.22], [8.32, 4.98, 2.39], [10.19, 8.34, 0.48], [3.04, 9.03, 8.0], [4.22, 0.42, 4.34], [5.09, 5.36, 0.03], [2.76, 1.37, 8.93], [7.32, 7.88, 6.34], [8.05, 8.76, 8.73], [1.9, 9.71, 3.73], [9.44, 2.44, 5.12], [1.94, 2.11, 3.85], [0.3, 1.81, 7.67], [0.12, 5.89, 3.15], [3.96, 3.34, 5.13], [2.07, 3.61, 7.1], [5.94, 8.74, 3.97], [7.4, 0.09, 4.95], [8.26, 1.96, 2.19], [5.53, 0.87, 9.89], [2.55, 5.0, 2.47], [7.36, 4.16, 4.87], [4.82, 8.19, 1.1], [0.61, 7.14, 7.9], [7.45, 6.9, 0.87], [1.98, 7.33, 1.52], [0.89, 4.27, 4.98], [2.17, 2.8, 0.7], [8.38, 6.35, 8.08], [3.96, 2.78, 2.44], [6.06, 2.86, 0.94], [5.8, 6.55, 8.03], [5.54, 9.35, 8.4], [1.46, 9.29, 6.14], [5.49, 5.36, 2.46], [5.27, 4.3, 7.19], [10.32, 4.41, 8.15], [7.82, 3.57, 7.2], [2.89, 6.2, 7.1], [5.52, 1.43, 6.91], [0.11, 0.45, 1.14], [3.47, 7.22, 9.78], [9.47, 8.8, 5.39], [8.04, 4.2, 9.8], [7.86, 1.04, 7.65], [3.91, 3.43, 9.12], [7.64, 9.7, 0.75], [0.17, 3.28, 2.51], [3.37, 0.17, 1.0]], "Ti": [[7.01, 1.26, 1.06], [9.86, 2.16, 1.32]]}}, "density": {"method": "The volume that VASP's r²SCAN+rVV10 gave after the learned potential's quench.", "known_error": "It was 4% from the measured density (root mean square) in 45 oxide glasses and dense films.", "g_per_cm3": 7.59}, "thermal_conductivity": {"method": "Calculated by the harmonic theory of Allen and Feldman, in r²SCAN+rVV10 without spin, by our plane-wave PAW DFT code. That relaxed the cell's atoms again at its volume, to 0.003 eV/Å, and found its force constants by perturbation theory, at 500 eV and Γ. They were interpolated to 4×4×4 wavevectors, with the long-ranged forces of the Born charges. A mode's diffusivity sums its couplings to the others by the heat flux, and we gave that sum's delta function a Gaussian's standard deviation of 1.3 meV, which is four spacings of the lower half of the modes. The modes have Bose–Einstein statistics, and the structure is frozen at every temperature. Anharmonicity, the long free paths of sound waves, any electrons' heat and a film's interfaces are left out.", "known_error": "It usually reads low, and it failed its check on films. For about 55 bulk oxide glasses at room temperature, it gave a median 0.8 of the measured value, and 0.65 to 1.1 for eight in ten. About a quarter of those were measured as diffusivities, which we multiplied by our own heat capacities. For 19 oxide and nitride films the median was 0.8 too, but that range was 0.5 to 1.6, and it predicted the changes between one laboratory's films no better than assuming none. In–Zn and In–Ga–Zn oxides read 0.45 to 0.75, and no oxide of Hf or Zr could be checked. Other temperatures are nearly unchecked, and the cold values can be much lower still, as Si₃N₄'s was at 100 K.", "at_300_k_w_per_m_k": 0.927, "along_x_y_and_z_at_300_k_w_per_m_k": [0.994, 0.912, 0.874], "by_temperature_w_per_m_k": {"100 K": 0.393, "150 K": 0.58, "200 K": 0.73, "250 K": 0.843, "300 K": 0.927, "400 K": 1.03, "500 K": 1.1, "600 K": 1.13}}, "dielectric_response": {"method": "Perturbation theory in r²SCAN+rVV10 by our DFT code, on a shifted 2×2×2 mesh, with the ions' part from the harmonic modes at Γ. One soft mode can dominate that part in a cell.", "known_error": "These weren't themselves checked against measurements. In 356 oxide cells both constants were a median 2% above those of a method in VASP, whose static constant erred by about 25% against measured oxides. That one was 1.6 to 1.8 times too high for five of nine films with much La or Zr, and only 0.4 to 0.6 of the four highest measured constants, those of Nb₂O₅, SrTa₂O₆, LaLuO₃ and a bismuth borate.", "electronic_dielectric_constant": 4.04, "static_dielectric_constant": 18.7, "mean_born_charges_e": {"Al": 3.02, "Hf": 4.88, "O": -2.31, "Ti": 4.53}}, "run_times": ["r²SCAN+rVV10 relaxation, perturbation theory with a field and Allen–Feldman sums in our DFT code (99 atoms): 574 s on 16 vCPUs (AMD EPYC)."]}